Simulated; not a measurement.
{"formula": "WMoTe2Se2", "space_group": "P3m1", "property": "electric field gradients and quadrupole couplings", "method": {"name": "r²SCAN+rVV10", "program": "dft", "known_error": "In our tests on 74 crystals, 83 quadrupole couplings of various elements lay typically 10% from the measured ones, and within 25% four times in five, though small ones can be far off."}, "notes": ["The gradients are for atoms at rest. Vzz is the tensor's principal value of largest size. A coupling is the size of eQVzz/h, for the isotope's tabulated quadrupole moment Q (Stone, IAEA, INDC(NDS)-0833, 2021). A site's number counts its element's sites in the structure's order.", "Spin–orbit coupling is left out, which can move the gradients at and beside W and Te. In our tests it moved some heavy elements' by next to nothing, and Bi's in Bi₂Se₃ by over half.", "We haven't compared a gradient at W with measurement, so the known error doesn't cover it.", "The remaining notes are on the crystal's structure and ground state.", "Without spin–orbit coupling, a narrow gap in r²SCAN+rVV10 of a compound of Sb, Te, Hg or Tl can be too wide as well as too narrow."], "caution": "The crystal's structure or ground state is in some doubt; see the notes after the results.", "structure": {"cell": {"a": 3.419, "c": 13.681}, "sites": [["W", "1a", 0, 0, 0], ["Mo", "1b", "1/3", "2/3", 0.4687], ["Te", "1a", 0, 0, 0.6041], ["Te", "1b", "1/3", "2/3", 0.8643], ["Se", "1a", 0, 0, 0.3513], ["Se", "1b", "1/3", "2/3", 0.1178]], "relaxed_in": "r²SCAN+rVV10", "starting_structure": "a calculated one from the Alexandria database"}, "values": {"sites": {"W": {"Vzz_1e21_V_per_m2": -17.3, "asymmetry": 0.0}, "Mo": {"Vzz_1e21_V_per_m2": -6.53, "asymmetry": 0.0, "Vzz_axis": "along c", "isotope": "95Mo", "quadrupole_coupling_size_MHz": 3.47, "highest_NQR_line_MHz": 1.04}, "Te1": {"Vzz_1e21_V_per_m2": -20.6, "asymmetry": 0.0}, "Te2": {"Vzz_1e21_V_per_m2": -16.7, "asymmetry": 0.0}, "Se1": {"Vzz_1e21_V_per_m2": -10.1, "asymmetry": 0.0}, "Se2": {"Vzz_1e21_V_per_m2": -8.67, "asymmetry": 0.0}}}, "ground_state": {"method": "r²SCAN+rVV10", "program": "dft", "energy_above_hull_meV_per_atom": 52, "magnetic_order": "none"}, "notes_on_the_results": {"notes": ["By Löwdin's projections, Mo's d orbitals hold 5.35 electrons, and dxy + dx²−y² − (dxz + dyz)/2 − dz² is +0.01, with z along the axis of Vzz. These counts move charge from anions to cations, so they compare only between sites with like neighbours, and to about 0.03 electron. A positive imbalance makes Vzz more positive, but uneven p orbitals, which aren't counted, often outweigh it.", "The remaining notes are on the crystal's structure and ground state.", "Another structure of this formula, one from the Materials Project in space group P-3m1, lies 18 meV per atom below the crystal."]}, "run_times": {"this_property": ["r²SCAN+rVV10 single point with electric field gradients (6 atoms, 288 k-points): 15 s on 4 vCPUs (AMD EPYC).", "r²SCAN+rVV10 single point (6 atoms, 288 k-points): 23 s on 4 vCPUs (AMD EPYC).", "Together these used 2.5 vCPU-minutes."]}}